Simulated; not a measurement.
{"formula": "BaCu2Se2", "space_group": "Pnma", "property": "point defect", "of": {"defect": "Gd on Cu's site", "site": ["Cu", "4c", 0.0555, 0.25, 0.8885]}, "method": {"name": "HSE06 supercell at one k-point, with the atoms held where r²SCAN left them after a search in PBEsol, and corrected for its size, with the 4f electrons of Gd held in the core, as many as Gd³⁺ has", "program": "VASP 6.6.1, with our DFT code for the band gap and the permittivities, and pydefect 0.10.1 for the correction", "known_error": "This sort of defect wasn't checked systematically, but donors' levels deeper than 0.1 eV were 0.3 eV from measured ones on average, and anion vacancies' 0.5 eV; any level at which the 4f shell of Gd gains or loses an electron is missing, and so is any charge that needs one."}, "notes": ["Charges from +2 to 0 were calculated, in a supercell of 60 atoms whose images lie 9.6 Å apart. There, at one mean-value k-point, away from Γ, VASP relaxed eleven defect structures with PBEsol, and then, with r²SCAN, the best at each charge that the defect held. A relaxation stops, often at its first step in the second functional, once it is predicted to gain under 4 meV more in the first or 8 meV in the second, and that gain is counted. One that runs out of steps may have up to 50 meV left. The size correction (after Kumagai and Oba) uses a static permittivity of 15.8 to 17.5 by axis. Of two sites it is on the one that is lowest at a charge of +2, by 0.23 eV in PBEsol. Its other charges were started only there, and on another site its levels may differ.", "The 4f electrons of Gd are held in the core, so any band edge, level or trapping that they would bring is left out.", "Only the nearest neighbours are listed, so longer bonds may be left out.", "The remaining notes are on the crystal's structure and ground state.", "r²SCAN puts Cu's and Ag's filled d levels too high, so such a compound's gap is typically 0.6 to 1.1 eV too narrow, and can close."], "caution": "Some of these results are doubtful; see the notes after them.", "values": {"host_band_gap_eV": 1.69, "stable_charges": [2, 1, 0], "further_charges_may_be_stable": true, "transition_levels": [{"charges": "+2/+1", "above_valence_band_eV": null, "below_conduction_band_eV": null}, {"charges": "+1/0", "above_valence_band_eV": null, "below_conduction_band_eV": null}]}, "structure": {"cell": {"a": 9.576, "b": 4.198, "c": 10.783}, "sites": [["Ba", "4c", 0.2414, 0.25, 0.1772], ["Cu", "4c", 0.0555, 0.25, 0.8885], ["Cu", "4c", 0.0783, 0.25, 0.4572], ["Se", "4c", 0.341, 0.25, 0.4608], ["Se", "4c", 0.4788, 0.25, 0.8309]], "relaxed_in": "r²SCAN", "starting_structure": "a measured one from the Crystallography Open Database"}, "ground_state": {"method": "r²SCAN", "program": "our DFT code", "energy_above_hull_meV_per_atom": 1, "magnetic_order": "none"}, "notes_on_the_results": {"notes": ["VASP then ran HSE06 on two of the defect's structures and on the perfect cell, with the atoms held. Those are the states that were stable in r²SCAN or might become so, and the hybrid hasn't tested any other charge. The valence-band top is the perfect cell's highest level, moved by r²SCAN's step from its k-point to the true top, and the gap of 1.7 eV is HSE06's by our DFT code.", "A carrier is widely spread in the hybrid. In so small a cell its exchange with itself and the size correction then make its level too deep, so that isn't settled.", "As the Fermi level rises through the gap, the defect's charge goes from +2 to +1, then 0. (+2/+1) isn't settled, and came out 1.45 eV above the valence-band top and 0.24 eV below the conduction-band bottom. (+1/0) isn't settled: at a charge of 0, a further electron may well be held like the one before it, but this method can't show by how much. It isn't known whether the defect can turn negative.", "Counting from the valence-band top, the study from r²SCAN's energies, in the same gap, has (+2/+1) shallow, about 0.048 eV from the conduction-band bottom by a hydrogen-like model; (+1/0) shallow, about 0.012 eV from the conduction-band bottom by a hydrogen-like model.", "At a charge of +2, it has 4 Se at 2.66 to 2.70 Å and 2 Cu at 3.22 Å, where Cu had 4 Se at 2.45 to 2.62 Å and 2 Cu at 3.36 Å. At a charge of +1, with one unpaired electron and 46% of the atoms' spin on one Gd, it has 4 Se at 2.68 to 2.71 Å and 2 Cu at 3.17 Å, where Cu had 4 Se at 2.45 to 2.62 Å and 1 Cu at 3.36 Å.", "At a charge of +1 a carrier has a wide orbital, which in so small a cell gains up to 0.10 eV too much by exchange with itself, so it may be bound that much less.", "The remaining notes are on the crystal's structure and ground state.", "An estimate puts this formula's other structure higher. It rests on a stored DFT result in our DFT code's r²SCAN+D3, shifted by a fit to the scale of our DFT code's r²SCAN. Only the shift depends on a structure that a learned potential relaxed."]}, "run_times": {"this_property": ["Our DFT code, r²SCAN single point (20 atoms, 24 k-points): 17 s on 4 vCPUs (AMD EPYC).", "Our DFT code, HSE06 single point (20 atoms, 63 k-points): 2.5 min on 32 vCPUs (AMD EPYC).", "Our DFT code, r²SCAN single point with band energies (20 atoms, 63 k-points, bands at 4 k-points): 33 s on 4 vCPUs (AMD EPYC).", "Our DFT code, r²SCAN DFPT Γ-point phonons, permittivity and Born charges with their ground state (20 atoms, 60 k-points, 220-point k-mesh for the density and further k-points of its own for the field's response): 11 min on 16 vCPUs (AMD EPYC).", "pydefect, finite-size charge corrections, 10 runs: 2 to 4 s each on 4 vCPUs (Intel Xeon), summing to 28 s.", "Its runs, timed or not, include those on the perfect crystal, and the semilocal search for the defect's structures."]}}